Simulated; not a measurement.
{"material": "ZrCu₅ on In₂AsP(110)", "family": "metallic compounds on III–V and II–VI semiconductors", "design": {"semiconductor": "In2AsP", "face": "(110)", "contact": "ZrCu5"}, "name": "ZrCu₅ on In₂AsP(110)", "semiconductor": "In2AsP", "semiconductor_face": "(110)", "contact": "ZrCu5", "contact_structure": "relaxed from COD 1524372", "contact_space_group": "F-43m", "spin": "none, so any magnetic order is left out", "terminating_element": null, "segregated_element": null, "method": "Periodic cells of alternating semiconductor and contact, each with two interfaces and its own orientation of the contact, which takes the strain. The learned potential PET-MAD chose each cell's endings and arrangement. Our DFT code then relaxed all but the semiconductor's middle in r²SCAN (PAW, 480 eV). A barrier joins r²SCAN's Fermi level to the bulk's HSE06 band edges through the electrostatic potential in that middle, with spin–orbit coupling in the valence edge. It and the interface energy are means of the cell's two interfaces. The interface energy is against the bulk semiconductor and the strained contact, whose strain energy is the learned potential's, at the chemical potentials given, which are in the middle of any range that is left free, and against the pure element for any added atoms. That with no reservoir has each cell at the potentials that favour it least, of those that the two crystals allow with the difference between the two mixed elements held as given. A relaxation has settled once its forces are under 0.12 eV/Å and the next step promises under 0.03 eV, or once they are under 0.35 eV/Å and two steps have gained under 0.03 eV.", "check_against_measurements": {"summary": "This method failed its comparison with measurements on such contacts. Against 47 published barriers of cleanly laid contacts on III–V crystals, nearly all pure metals and two on an antimony-covered face, it was 0.30 eV off (root mean square), and 0.19 eV too low on average. The difference between two contacts on one crystal was 0.22 eV off, which is worse than the 0.17 eV of predicting none, though the difference between two semiconductors under one metal did beat that. These compounds, the ordered alloys and interface energies are unchecked. So these values are this method's, and aren't known to be a real contact's.", "properties": {}}, "notes": ["arsenic's chemical potential is against its layers as r²SCAN relaxed them, which lie much further apart than in grey arsenic", "every interface is clean and at 0 K; the search lets the outer 3 to 4 Å of each crystal mix, which for a reactive metal can take up most or all of the contact, as that may be only 11 Å thick", "the search is short and can miss the lowest arrangement, and the barriers have no image lowering or band bending", "the k-mesh is shifted to leave out the zone's centre, so states at a band's very edge aren't sampled; a negative barrier means that the Fermi level lies in the band, and its size is rough", "VASP supplied the band edges' small steps from the k-mesh to the true extrema, and the spin–orbit shift", "the two mixed elements' chemical potentials differ as the energies of formation of InAs and InP do, or as nearly as the contact allows", "In₂AsP is an ordered crystal, which stands for the alloy with equal parts"], "caution": "Some of these results are doubtful; see the notes after them.", "electron_barrier_eV": -0.04, "hole_barrier_eV": 0.8, "hse06_band_gap_eV": 0.75, "interface_energy_J_per_m2": 0.44, "interface_energy_with_no_reservoir_J_per_m2": 0.68, "values_are": "means over the cells", "cells_without_a_result": 0, "barrier_standard_error_eV": 0.08, "barrier_standard_error_is": "from the 0.14 eV by which such a contact's cells usually scatter", "chemical_potentials_against_the_elements_eV": {"In": -0.37, "As": -0.39, "P": -0.37, "Zr": -0.41, "Cu": -0.08}, "cells": [{"contact_face": "(111)", "contact_strains_percent": [1.6, -0.5], "area_angstrom2": 102.0, "formula": "As25Cu75In44P25Zr21", "electron_barrier_eV": -0.05, "hole_barrier_eV": 0.8, "interface_energy_J_per_m2": 0.25, "rough_electron_barriers_at_the_semiconductors_upper_and_lower_faces_from_the_field_in_its_middle_eV": [-0.25, 0.14], "k_mesh": [4, 2, 1], "largest_force_eV_per_angstrom": 0.052, "relaxation_settled": true, "thickest_mixed_layer_angstrom": 1.8, "contact_atoms": 96, "contact_atoms_over_3.6_angstrom_from_the_semiconductors": 54, "structure_from_the_learned_potential": {"lattice_angstrom": [[-8.496, 0.0, 0.0], [-4.248, -12.002, 0.0], [0.337, -0.614, 37.36]], "species": ["Cu", "Cu", "Cu", "Cu", "Cu", "Cu", "Cu", "Cu", "Cu", "Cu", "Cu", "Cu", "Cu", "Cu", "Cu", "Cu", "Cu", "Cu", "Cu", "Cu", "P", "Cu", "Cu", "Cu", "Cu", "Cu", "Zr", "Zr", "Zr", "As", "P", "P", "Zr", "Zr", "In", "In", "P", "As", "In", "In", "As", "In", "As", "As", "In", "In", "P", "In", "P", "In", "In", "In", "P", "P", "As", "As", "As", "As", "In", "In", "In", "In", "In", "P", "In", "P", "In", "P", "In", "P", "As", "As", "As", "As", "In", "In", "In", "In", "In", "P", "In", "P", "In", "P", "In", "P", "As", "As", "As", "As", "In", "In", "In", "In", "In", "P", "In", "P", "In", "P", "In", "P", "As", "As", "In", "In", "In", "As", "In", "As", "In", "In", "In", "P", "P", "P", "In", "P", "In", "Zr", "Zr", "As", "As", "Zr", "As", "Zr", "As", "P", "Zr", "Zr", "Cu", "Cu", "Cu", "Cu", "Cu", "Cu", "Cu", "Cu", "Cu", "Cu", "Cu", "Cu", "Cu", "Cu", "Cu", "Cu", "Cu", "Cu", "Cu", "Cu", "Cu", "Cu", "Cu", "Cu", "Cu", "Zr", "Zr", "Zr", "Zr", "Zr", "Cu", "Cu", "Cu", "Cu", "Cu", "Cu", "Cu", "Cu", "Cu", "Cu", "Cu", "Cu", "Cu", "Cu", "Cu", "Cu", "Cu", "Cu", "Cu", "Cu", "Cu", "Cu", "Cu", "Cu", "Cu", "Zr", "Zr", "Zr", "Zr", "Zr"], "cartesian_positions_angstrom": [[-6.108, -5.443, -15.713], [-10.349, -5.585, -15.629], [-10.302, -7.969, -15.628], [-6.144, -10.265, -15.574], [-8.282, -11.538, -15.527], [-6.147, -0.741, -15.444], [-10.42, -10.41, -15.491], [-8.32, -1.933, -15.411], [-1.911, -3.108, -15.448], [-4.031, -9.157, -15.452], [-6.115, -7.87, -15.3], [-1.892, -0.694, -15.311], [-4.038, -4.308, -15.297], [-6.129, -3.126, -15.243], [-8.204, -6.692, -15.03], [-8.428, -9.296, -14.456], [-3.979, -1.824, -14.352], [-8.306, -4.246, -14.33], [-3.967, -6.666, -14.322], [-4.1, -11.56, -14.23], [-10.216, -6.834, -13.614], [-2.343, -4.572, -13.498], [-6.93, -1.67, -13.329], [-9.471, -11.696, -13.334], [-6.194, -5.662, -13.34], [-4.97, -8.681, -13.228], [-10.888, -9.248, -13.119], [-6.703, -10.753, -12.941], [-1.155, -2.199, -12.778], [-7.284, -8.035, -12.803], [-7.238, -3.766, -12.29], [-3.429, -1.016, -12.256], [-4.639, -3.334, -12.215], [-8.694, -5.865, -11.814], [-4.264, -6.44, -11.698], [-12.627, -11.567, -11.576], [-10.16, -10.813, -11.196], [-2.362, -4.347, -11.138], [-4.852, -0.996, -10.058], [-6.331, -9.465, -9.941], [-8.628, -1.473, -9.67], [-6.591, -3.2, -9.676], [-8.263, -7.431, -9.634], [-4.246, -7.744, -9.465], [-10.391, -8.943, -9.372], [-2.479, -2.556, -9.036], [-6.321, -10.459, -7.473], [-4.287, -5.991, -7.469], [-6.397, -4.496, -7.471], [-8.508, -5.972, -7.457], [-4.218, -11.916, -7.444], [-4.099, 0.007, -7.441], [-10.523, -10.546, -7.38], [-2.166, -4.52, -7.384], [-8.496, -7.501, -5.309], [-4.248, -7.501, -5.309], [-4.248, -1.5, -5.309], [-8.496, -1.5, -5.309], [-10.62, -9.049, -5.309], [-6.372, -9.049, -5.309], [-6.372, -3.048, -5.309], [-2.124, -3.048, -5.309], [-8.496, -5.954, -3.186], [-10.62, -10.502, -3.186], [-4.248, -5.954, -3.186], [-6.372, -10.502, -3.186], [-8.496, -11.955, -3.186], [-6.372, -4.501, -3.186], [-4.248, -11.955, -3.186], [-2.124, -4.501, -3.186], [-8.496, -7.501, -1.062], [-4.248, -7.501, -1.062], [-4.248, -1.5, -1.062], [-8.496, -1.5, -1.062], [-10.62, -9.049, -1.062], [-6.372, -9.049, -1.062], [-6.372, -3.048, -1.062], [-2.124, -3.048, -1.062], [-8.496, -5.954, 1.062], [-10.62, -10.502, 1.062], [-4.248, -5.954, 1.062], [-6.372, -10.502, 1.062], [-8.496, -11.955, 1.062], [-6.372, -4.501, 1.062], [-4.248, -11.955, 1.062], [-2.124, -4.501, 1.062], [-8.496, -7.501, 3.186], [-4.248, -7.501, 3.186], [-4.248, -1.5, 3.186], [-8.496, -1.5, 3.186], [-10.62, -9.049, 3.186], [-6.372, -9.049, 3.186], [-6.372, -3.048, 3.186], [-2.124, -3.048, 3.186], [-8.496, -5.954, 5.309], [-10.62, -10.502, 5.309], [-4.248, -5.954, 5.309], [-6.372, -10.502, 5.309], [-8.496, -11.955, 5.309], [-6.372, -4.501, 5.309], [-4.248, -11.955, 5.309], [-2.124, -4.501, 5.309], [-8.44, -7.58, 7.356], [-8.57, -1.539, 7.383], [-6.338, -9.105, 7.41], [-10.602, -9.039, 7.416], [-6.391, -2.995, 7.439], [-4.232, -7.498, 7.456], [-2.198, -3.105, 7.478], [-4.253, -1.471, 7.501], [-12.687, -11.809, 9.297], [-8.158, -6.059, 9.453], [-4.254, -5.855, 9.502], [-1.816, -4.599, 9.551], [-10.677, -10.324, 9.603], [-6.408, -10.597, 9.612], [-4.516, -0.066, 9.751], [-6.823, -3.538, 10.022], [-6.416, -8.352, 11.012], [-9.005, -3.085, 11.498], [-6.228, -5.473, 11.708], [-3.172, -2.299, 11.7], [-3.726, -7.605, 11.906], [-5.85, -2.109, 11.936], [-8.097, -0.431, 11.967], [-2.967, -4.982, 12.068], [-8.897, -5.899, 12.231], [-8.28, -9.764, 12.201], [-6.65, -11.815, 12.201], [-10.854, -9.971, 12.294], [-7.065, -3.846, 13.765], [-4.637, -3.826, 13.888], [-6.568, -9.599, 13.958], [-10.776, -7.062, 13.944], [-2.329, -2.646, 13.977], [-4.581, -11.131, 13.984], [-4.293, -1.317, 13.982], [-4.806, -6.315, 13.963], [-4.293, -8.733, 14.007], [-8.528, -1.778, 14.014], [-6.546, -0.265, 14.034], [-7.468, -6.377, 14.078], [-9.344, -4.472, 14.083], [-8.764, -10.983, 14.061], [-8.832, -8.488, 14.034], [-2.342, -0.224, 15.414], [-10.816, -9.815, 15.426], [-2.664, -5.01, 15.567], [-6.527, -2.472, 15.689], [-6.405, -7.598, 15.737], [-7.96, -9.747, 15.943], [-3.741, -7.391, 15.915], [-7.96, -4.947, 15.966], [-3.808, -2.652, 15.916], [-8.011, -0.29, 15.948], [-9.452, -2.646, 16.409], [-5.148, -0.196, 16.428], [-5.12, -9.881, 16.407], [-9.412, -7.323, 16.406], [-5.277, -5.024, 16.339], [-3.037, -1.406, 17.891], [-11.519, -11.009, 17.902], [-7.272, -8.608, 17.937], [-3.062, -6.187, 17.912], [-7.286, -3.787, 17.967], [-7.263, -11.036, 17.887], [-11.502, -8.622, 17.873], [-7.286, -6.227, 17.951], [-3.072, -3.827, 17.905], [-7.278, -1.416, 17.982], [-0.921, -0.24, 17.923], [-9.417, -9.805, 17.884], [-5.166, -7.436, 17.961], [-9.436, -4.998, 17.93], [-5.177, -2.604, 17.948], [-9.43, -2.603, 19.39], [-5.164, -0.193, 19.392], [-5.125, -9.822, 19.364], [-9.449, -7.396, 19.327], [-5.165, -5.009, 19.293], [-2.282, -0.242, 19.872], [-10.813, -9.81, 19.858], [-6.62, -7.451, 19.947], [-2.354, -4.957, 19.892], [-6.534, -2.627, 19.956], [-7.973, -4.978, 20.337], [-3.733, -2.598, 20.35], [-7.971, -0.212, 20.377], [-7.938, -9.807, 20.264], [-3.743, -7.391, 20.303]]}, "structure_relaxed_in_r2scan": {"lattice_angstrom": [[-8.496, 0.0, 0.0], [-4.248, -12.002, 0.0], [0.339, -0.624, 37.38]], "species": ["Cu", "Cu", "Cu", "Cu", "Cu", "Cu", "Cu", "Cu", "Cu", "Cu", "Cu", "Cu", "Cu", "Cu", "Cu", "Cu", "Cu", "Cu", "Cu", "Cu", "P", "Cu", "Cu", "Cu", "Cu", "Cu", "Zr", "Zr", "Zr", "As", "P", "P", "Zr", "Zr", "In", "In", "P", "As", "In", "In", "As", "In", "As", "As", "In", "In", "P", "In", "P", "In", "In", "In", "P", "P", "As", "As", "As", "As", "In", "In", "In", "In", "In", "P", "In", "P", "In", "P", "In", "P", "As", "As", "As", "As", "In", "In", "In", "In", "In", "P", "In", "P", "In", "P", "In", "P", "As", "As", "As", "As", "In", "In", "In", "In", "In", "P", "In", "P", "In", "P", "In", "P", "As", "As", "In", "In", "In", "As", "In", "As", "In", "In", "In", "P", "P", "P", "In", "P", "In", "Zr", "Zr", "As", "As", "Zr", "As", "Zr", "As", "P", "Zr", "Zr", "Cu", "Cu", "Cu", "Cu", "Cu", "Cu", "Cu", "Cu", "Cu", "Cu", "Cu", "Cu", "Cu", "Cu", "Cu", "Cu", "Cu", "Cu", "Cu", "Cu", "Cu", "Cu", "Cu", "Cu", "Cu", "Zr", "Zr", "Zr", "Zr", "Zr", "Cu", "Cu", "Cu", "Cu", "Cu", "Cu", "Cu", "Cu", "Cu", "Cu", "Cu", "Cu", "Cu", "Cu", "Cu", "Cu", "Cu", "Cu", "Cu", "Cu", "Cu", "Cu", "Cu", "Cu", "Cu", "Zr", "Zr", "Zr", "Zr", "Zr"], "cartesian_positions_angstrom": [[-6.12, -5.45, -15.744], [-10.35, -5.596, -15.687], [-10.277, -7.971, -15.659], [-6.114, -10.278, -15.609], [-8.258, -11.545, -15.494], [-6.133, -0.741, -15.47], [-10.382, -10.422, -15.54], [-8.318, -1.937, -15.438], [-1.905, -3.104, -15.491], [-4.01, -9.155, -15.495], [-6.105, -7.878, -15.318], [-1.896, -0.699, -15.278], [-4.045, -4.322, -15.295], [-6.119, -3.127, -15.325], [-8.19, -6.679, -15.058], [-8.386, -9.275, -14.48], [-4.009, -1.877, -14.322], [-8.246, -4.245, -14.366], [-3.951, -6.698, -14.358], [-4.075, -11.565, -14.231], [-10.172, -6.822, -13.658], [-2.317, -4.585, -13.581], [-6.891, -1.713, -13.384], [-9.497, -11.721, -13.33], [-6.126, -5.559, -13.369], [-4.928, -8.744, -13.271], [-10.858, -9.255, -13.199], [-6.695, -10.799, -12.993], [-1.141, -2.238, -12.829], [-7.209, -8.052, -12.842], [-7.199, -3.707, -12.292], [-3.427, -1.039, -12.264], [-4.597, -3.351, -12.066], [-8.581, -5.889, -11.9], [-4.283, -6.553, -11.737], [-12.67, -11.546, -11.547], [-10.227, -10.79, -11.224], [-2.297, -4.501, -11.234], [-4.786, -0.882, -10.01], [-6.363, -9.482, -9.931], [-8.691, -1.474, -9.657], [-6.575, -3.101, -9.633], [-8.261, -7.435, -9.655], [-4.296, -7.745, -9.438], [-10.424, -8.907, -9.401], [-2.527, -2.713, -9.183], [-6.369, -10.459, -7.453], [-4.288, -5.976, -7.468], [-6.391, -4.473, -7.462], [-8.482, -5.979, -7.473], [-4.275, -11.925, -7.453], [-4.191, 0.069, -7.412], [-10.598, -10.508, -7.385], [-2.149, -4.53, -7.386], [-8.496, -7.501, -5.309], [-4.248, -7.501, -5.309], [-4.248, -1.5, -5.309], [-8.496, -1.5, -5.309], [-10.62, -9.049, -5.309], [-6.372, -9.049, -5.309], [-6.372, -3.048, -5.309], [-2.124, -3.048, -5.309], [-8.496, -5.954, -3.186], [-10.62, -10.502, -3.186], [-4.248, -5.954, -3.186], [-6.372, -10.502, -3.186], [-8.496, -11.955, -3.186], [-6.372, -4.501, -3.186], [-4.248, -11.955, -3.186], [-2.124, -4.501, -3.186], [-8.496, -7.501, -1.062], [-4.248, -7.501, -1.062], [-4.248, -1.5, -1.062], [-8.496, -1.5, -1.062], [-10.62, -9.049, -1.062], [-6.372, -9.049, -1.062], [-6.372, -3.048, -1.062], [-2.124, -3.048, -1.062], [-8.496, -5.954, 1.062], [-10.62, -10.502, 1.062], [-4.248, -5.954, 1.062], [-6.372, -10.502, 1.062], [-8.496, -11.955, 1.062], [-6.372, -4.501, 1.062], [-4.248, -11.955, 1.062], [-2.124, -4.501, 1.062], [-8.496, -7.501, 3.186], [-4.248, -7.501, 3.186], [-4.248, -1.5, 3.186], [-8.496, -1.5, 3.186], [-10.62, -9.049, 3.186], [-6.372, -9.049, 3.186], [-6.372, -3.048, 3.186], [-2.124, -3.048, 3.186], [-8.496, -5.954, 5.309], [-10.62, -10.502, 5.309], [-4.248, -5.954, 5.309], [-6.372, -10.502, 5.309], [-8.496, -11.955, 5.309], [-6.372, -4.501, 5.309], [-4.248, -11.955, 5.309], [-2.124, -4.501, 5.309], [-8.436, -7.538, 7.379], [-8.564, -1.519, 7.4], [-6.355, -9.103, 7.409], [-10.596, -9.001, 7.407], [-6.39, -2.981, 7.436], [-4.248, -7.487, 7.441], [-2.203, -3.082, 7.485], [-4.264, -1.443, 7.497], [-12.658, -11.747, 9.3], [-8.21, -6.003, 9.487], [-4.306, -5.857, 9.484], [-1.863, -4.557, 9.581], [-10.654, -10.252, 9.606], [-6.428, -10.616, 9.57], [-4.54, -0.054, 9.795], [-6.819, -3.562, 9.989], [-6.434, -8.388, 10.958], [-8.942, -3.129, 11.556], [-6.258, -5.479, 11.722], [-3.129, -2.353, 11.78], [-3.863, -7.625, 11.956], [-5.785, -2.144, 11.888], [-8.092, -0.46, 11.988], [-3.014, -5.038, 12.066], [-8.957, -6.029, 12.297], [-8.247, -9.761, 12.217], [-6.652, -11.848, 12.228], [-10.846, -9.974, 12.306], [-7.078, -3.842, 13.751], [-4.662, -3.852, 13.894], [-6.551, -9.622, 13.973], [-10.792, -7.107, 13.966], [-2.311, -2.673, 14.024], [-4.577, -11.155, 13.99], [-4.28, -1.327, 13.99], [-4.814, -6.321, 13.992], [-4.268, -8.78, 14.048], [-8.536, -1.78, 14.039], [-6.517, -0.283, 14.022], [-7.444, -6.367, 14.077], [-9.345, -4.512, 14.072], [-8.748, -10.985, 14.078], [-8.816, -8.483, 14.042], [-2.31, -0.261, 15.417], [-10.77, -9.784, 15.427], [-2.67, -5.02, 15.544], [-6.52, -2.496, 15.678], [-6.415, -7.61, 15.739], [-7.952, -9.749, 15.945], [-3.739, -7.394, 15.919], [-7.936, -4.941, 15.944], [-3.816, -2.681, 15.906], [-7.983, -0.288, 15.941], [-9.436, -2.65, 16.446], [-5.144, -0.21, 16.456], [-5.125, -9.888, 16.448], [-9.386, -7.329, 16.437], [-5.26, -5.054, 16.42], [-3.026, -1.414, 17.884], [-11.507, -11.01, 17.912], [-7.26, -8.615, 17.948], [-3.049, -6.182, 17.899], [-7.282, -3.789, 17.951], [-7.258, -11.05, 17.882], [-11.49, -8.613, 17.868], [-7.275, -6.229, 17.957], [-3.065, -3.826, 17.906], [-7.272, -1.42, 17.97], [-0.91, -0.243, 17.931], [-9.409, -9.803, 17.88], [-5.165, -7.45, 17.97], [-9.421, -5.004, 17.927], [-5.168, -2.614, 17.948], [-9.419, -2.594, 19.414], [-5.154, -0.231, 19.4], [-5.11, -9.807, 19.392], [-9.436, -7.4, 19.334], [-5.146, -4.99, 19.333], [-2.269, -0.267, 19.889], [-10.805, -9.812, 19.856], [-6.64, -7.487, 19.961], [-2.363, -4.955, 19.886], [-6.527, -2.618, 19.943], [-7.98, -4.959, 20.317], [-3.717, -2.592, 20.357], [-7.954, -0.21, 20.374], [-7.952, -9.87, 20.253], [-3.748, -7.392, 20.282]]}}, {"contact_face": "(110)", "contact_strains_percent": [1.6, 1.5], "area_angstrom2": 102.0, "formula": "As24Cu85In45P23Zr21", "electron_barrier_eV": -0.03, "hole_barrier_eV": 0.78, "interface_energy_J_per_m2": 0.54, "depth_of_the_deepest_atom_whose_bonding_differs_from_the_bulks_angstrom": 4.2, "k_mesh": [4, 2, 1], "largest_force_eV_per_angstrom": 0.076, "relaxation_settled": true, "thickest_mixed_layer_angstrom": 3.2, "contact_atoms": 106, "contact_atoms_over_3.6_angstrom_from_the_semiconductors": 63, "structure_from_the_learned_potential": {"lattice_angstrom": [[8.496, 0.0, 0.0], [0.0, 12.002, 0.0], [1.574, -5.688, 37.882]], "species": ["Cu", "Cu", "Cu", "Cu", "Zr", "Cu", "Zr", "Zr", "Cu", "Cu", "Cu", "Cu", "Cu", "Cu", "Cu", "Cu", "Cu", "Cu", "P", "Zr", "Cu", "Cu", "Cu", "Cu", "Zr", "Cu", "Cu", "Cu", "Zr", "Cu", "P", "As", "As", "P", "As", "In", "Cu", "Zr", "Cu", "In", "In", "As", "In", "In", "In", "P", "In", "P", "P", "In", "P", "In", "As", "As", "As", "As", "In", "In", "In", "In", "In", "P", "In", "P", "In", "P", "In", "P", "As", "As", "As", "As", "In", "In", "In", "In", "In", "P", "In", "P", "In", "P", "In", "P", "As", "As", "As", "As", "In", "In", "In", "In", "In", "P", "In", "P", "In", "P", "In", "P", "As", "In", "In", "In", "As", "As", "In", "As", "P", "In", "In", "P", "In", "In", "P", "Zr", "P", "As", "In", "Zr", "As", "Cu", "Zr", "In", "In", "In", "As", "Cu", "Cu", "As", "Cu", "Zr", "Cu", "Zr", "Cu", "Cu", "Cu", "Cu", "Cu", "Cu", "Cu", "Cu", "Cu", "Cu", "Zr", "Zr", "Cu", "Cu", "Cu", "Cu", "Cu", "Zr", "Cu", "Cu", "Cu", "Cu", "Cu", "Cu", "Cu", "Cu", "Cu", "Cu", "Cu", "Cu", "Cu", "Cu", "Cu", "Cu", "Cu", "Cu", "Cu", "Zr", "Zr", "Zr", "Cu", "Cu", "Cu", "Cu", "Cu", "Cu", "Cu", "Cu", "Cu", "Cu", "Cu", "Cu", "Cu", "Cu", "Cu", "Zr", "Zr", "Zr", "Cu", "Cu", "Cu", "Cu", "Cu", "Cu"], "cartesian_positions_angstrom": [[3.763, 4.567, -14.791], [5.287, 10.03, -14.807], [6.744, 0.646, -14.771], [3.801, 0.105, -14.782], [1.036, 11.614, -14.75], [1.057, 8.621, -14.711], [6.755, 3.648, -14.675], [3.9, 7.623, -14.65], [8.172, 6.148, -14.65], [6.756, 8.109, -14.639], [1.102, 4.145, -14.612], [2.455, 2.122, -14.62], [7.549, 10.076, -13.505], [1.86, 6.173, -13.486], [4.59, 2.036, -13.445], [3.115, 10.087, -13.405], [0.363, 2.292, -13.249], [6.117, 6.222, -13.205], [5.013, 4.22, -12.832], [5.28, 11.522, -12.637], [5.339, 8.674, -12.536], [2.46, 0.556, -12.538], [8.275, 4.765, -12.516], [7.945, 0.198, -12.501], [8.349, 7.818, -12.089], [2.805, 8.158, -12.072], [1.129, 10.297, -12.064], [6.669, 2.426, -12.046], [2.631, 3.64, -11.876], [4.366, 6.059, -11.339], [6.957, 10.142, -11.181], [1.796, 6.142, -11.15], [4.477, 1.495, -10.985], [6.661, 6.351, -10.936], [0.75, 1.481, -10.928], [3.038, 11.084, -10.268], [8.392, 5.136, -10.013], [6.797, 0.454, -9.915], [6.829, 8.29, -9.649], [4.146, 8.355, -9.7], [6.444, 3.468, -9.53], [4.018, 4.516, -9.447], [0.749, 9.374, -9.328], [1.522, 3.393, -8.924], [4.189, 11.933, -7.596], [2.062, 7.66, -7.518], [0.164, 11.787, -7.548], [6.444, 1.446, -7.536], [6.38, 7.558, -7.512], [8.502, 5.98, -7.512], [2.092, 1.481, -7.341], [4.184, 6.144, -7.352], [0.0, 10.502, -5.309], [0.0, 4.501, -5.309], [4.248, 10.502, -5.309], [4.248, 4.501, -5.309], [6.372, 8.954, -5.309], [6.372, 2.953, -5.309], [2.124, 8.954, -5.309], [2.124, 2.953, -5.309], [0.0, 0.047, -3.186], [6.372, 7.501, -3.186], [0.0, 6.048, -3.186], [6.372, 1.5, -3.186], [4.248, 0.047, -3.186], [2.124, 7.501, -3.186], [4.248, 6.048, -3.186], [2.124, 1.5, -3.186], [0.0, 10.502, -1.062], [0.0, 4.501, -1.062], [4.248, 10.502, -1.062], [4.248, 4.501, -1.062], [6.372, 8.954, -1.062], [6.372, 2.953, -1.062], [2.124, 8.954, -1.062], [2.124, 2.953, -1.062], [0.0, 0.047, 1.062], [6.372, 7.501, 1.062], [0.0, 6.048, 1.062], [6.372, 1.5, 1.062], [4.248, 0.047, 1.062], [2.124, 7.501, 1.062], [4.248, 6.048, 1.062], [2.124, 1.5, 1.062], [0.0, 10.502, 3.186], [0.0, 4.501, 3.186], [4.248, 10.502, 3.186], [4.248, 4.501, 3.186], [6.372, 8.954, 3.186], [6.372, 2.953, 3.186], [2.124, 8.954, 3.186], [2.124, 2.953, 3.186], [0.0, 0.047, 5.309], [6.372, 7.501, 5.309], [0.0, 6.048, 5.309], [6.372, 1.5, 5.309], [4.248, 0.047, 5.309], [2.124, 7.501, 5.309], [4.248, 6.048, 5.309], [2.124, 1.5, 5.309], [8.482, 10.338, 7.314], [2.245, 9.029, 7.36], [2.155, 3.004, 7.364], [6.346, 2.956, 7.416], [4.252, 4.564, 7.45], [8.47, 4.498, 7.473], [6.279, 8.883, 7.502], [4.318, 10.654, 7.697], [2.299, 1.268, 9.237], [5.794, 1.051, 9.362], [8.519, -0.009, 9.297], [2.044, 7.623, 9.518], [8.429, 6.096, 9.566], [4.047, 6.028, 9.614], [6.205, 7.486, 9.764], [3.521, 11.3, 10.322], [7.759, 2.636, 11.191], [3.035, 4.355, 11.57], [5.752, 9.528, 11.603], [1.732, 1.967, 11.634], [1.09, 11.043, 11.689], [7.293, 7.375, 11.904], [7.039, 0.313, 12.034], [1.805, 8.264, 12.014], [0.191, 4.954, 12.203], [5.565, 3.628, 12.294], [4.237, 0.696, 12.502], [2.792, 10.501, 13.513], [4.072, 8.423, 13.538], [5.535, 6.372, 13.572], [8.06, 2.482, 13.634], [8.216, 9.878, 13.759], [1.104, 0.374, 13.814], [2.81, 5.886, 13.829], [8.58, 7.028, 13.929], [5.415, 10.865, 13.978], [2.77, 2.998, 14.018], [5.555, 1.847, 14.222], [6.14, 8.395, 14.762], [3.332, 0.509, 14.778], [0.556, 4.431, 14.767], [7.452, 0.382, 14.841], [4.947, 4.28, 14.823], [1.986, 8.497, 14.84], [6.915, 5.906, 16.003], [1.138, 1.923, 16.029], [1.171, 10.925, 16.077], [8.302, 8.403, 16.079], [1.262, 6.444, 16.089], [6.839, 10.393, 16.101], [2.698, 4.433, 16.097], [3.971, 9.932, 16.116], [6.904, 2.919, 16.121], [4.055, 2.437, 16.152], [5.416, 0.351, 16.183], [4.008, 7.001, 16.213], [7.571, 0.402, 17.266], [1.902, 8.44, 17.267], [4.804, 4.454, 17.225], [3.243, 0.416, 17.228], [6.139, 8.384, 17.226], [0.498, 4.399, 17.214], [5.464, 10.913, 18.478], [8.302, 6.933, 18.421], [2.627, 2.929, 18.432], [2.599, 10.438, 18.47], [5.468, 6.438, 18.44], [8.274, 2.426, 18.455], [1.2, 0.411, 18.47], [4.051, 8.422, 18.47], [6.899, 4.415, 18.437], [8.284, 9.931, 18.469], [2.634, 5.922, 18.459], [5.456, 1.916, 18.467], [3.336, 0.419, 19.616], [6.171, 8.437, 19.62], [0.511, 4.423, 19.601], [7.588, 0.424, 19.7], [1.926, 8.428, 19.687], [4.755, 4.418, 19.64], [1.235, 10.951, 20.836], [4.06, 6.944, 20.802], [6.878, 2.914, 20.824], [6.862, 10.438, 20.859], [1.2, 6.44, 20.812], [4.037, 2.426, 20.818], [5.472, 0.41, 20.841], [8.302, 8.42, 20.834], [2.63, 4.402, 20.798], [4.02, 9.917, 20.844], [6.878, 5.93, 20.795], [1.212, 1.919, 20.839], [7.557, 0.419, 22.113], [1.892, 8.424, 22.096], [4.701, 4.38, 22.018], [3.348, 0.426, 22.034], [6.16, 8.418, 22.037], [0.502, 4.411, 22.007]]}, "structure_relaxed_in_r2scan": {"lattice_angstrom": [[8.496, 0.0, 0.0], [0.0, 12.002, 0.0], [1.58, -5.701, 37.873]], "species": ["Cu", "Cu", "Cu", "Cu", "Zr", "Cu", "Zr", "Zr", "Cu", "Cu", "Cu", "Cu", "Cu", "Cu", "Cu", "Cu", "Cu", "Cu", "P", "Zr", "Cu", "Cu", "Cu", "Cu", "Zr", "Cu", "Cu", "Cu", "Zr", "Cu", "P", "As", "As", "P", "As", "In", "Cu", "Zr", "Cu", "In", "In", "As", "In", "In", "In", "P", "In", "P", "P", "In", "P", "In", "As", "As", "As", "As", "In", "In", "In", "In", "In", "P", "In", "P", "In", "P", "In", "P", "As", "As", "As", "As", "In", "In", "In", "In", "In", "P", "In", "P", "In", "P", "In", "P", "As", "As", "As", "As", "In", "In", "In", "In", "In", "P", "In", "P", "In", "P", "In", "P", "As", "In", "In", "In", "As", "As", "In", "As", "P", "In", "In", "P", "In", "In", "P", "Zr", "P", "As", "In", "Zr", "As", "Cu", "Zr", "In", "In", "In", "As", "Cu", "Cu", "As", "Cu", "Zr", "Cu", "Zr", "Cu", "Cu", "Cu", "Cu", "Cu", "Cu", "Cu", "Cu", "Cu", "Cu", "Zr", "Zr", "Cu", "Cu", "Cu", "Cu", "Cu", "Zr", "Cu", "Cu", "Cu", "Cu", "Cu", "Cu", "Cu", "Cu", "Cu", "Cu", "Cu", "Cu", "Cu", "Cu", "Cu", "Cu", "Cu", "Cu", "Cu", "Zr", "Zr", "Zr", "Cu", "Cu", "Cu", "Cu", "Cu", "Cu", "Cu", "Cu", "Cu", "Cu", "Cu", "Cu", "Cu", "Cu", "Cu", "Zr", "Zr", "Zr", "Cu", "Cu", "Cu", "Cu", "Cu", "Cu"], "cartesian_positions_angstrom": [[3.775, 4.578, -14.806], [5.281, 10.05, -14.822], [6.747, 0.671, -14.756], [3.793, 0.116, -14.796], [1.049, 11.595, -14.798], [1.066, 8.64, -14.677], [6.761, 3.674, -14.721], [3.9, 7.643, -14.723], [8.168, 6.15, -14.633], [6.75, 8.121, -14.619], [1.11, 4.155, -14.6], [2.452, 2.125, -14.618], [7.531, 10.091, -13.469], [1.876, 6.203, -13.502], [4.604, 2.056, -13.451], [3.131, 10.078, -13.434], [0.363, 2.296, -13.243], [6.105, 6.24, -13.2], [5.007, 4.243, -12.853], [5.243, 11.539, -12.666], [5.316, 8.69, -12.522], [2.443, 0.557, -12.549], [8.277, 4.757, -12.508], [7.962, 0.213, -12.486], [8.33, 7.808, -12.125], [2.795, 8.146, -12.103], [1.146, 10.293, -12.102], [6.676, 2.454, -12.071], [2.623, 3.632, -11.925], [4.372, 6.01, -11.281], [6.902, 10.187, -11.15], [1.765, 6.115, -11.163], [4.509, 1.516, -10.978], [6.653, 6.323, -10.926], [0.781, 1.505, -10.915], [2.99, 11.134, -10.266], [8.377, 5.13, -9.985], [6.764, 0.505, -9.908], [6.8, 8.296, -9.659], [4.099, 8.379, -9.722], [6.414, 3.459, -9.538], [3.971, 4.505, -9.391], [0.719, 9.371, -9.362], [1.503, 3.398, -8.899], [4.228, 11.933, -7.62], [2.082, 7.674, -7.528], [0.182, 11.774, -7.575], [6.484, 1.421, -7.501], [6.389, 7.557, -7.516], [8.522, 6.019, -7.499], [2.115, 1.475, -7.337], [4.196, 6.155, -7.336], [0.0, 10.502, -5.309], [0.0, 4.501, -5.309], [4.248, 10.502, -5.309], [4.248, 4.501, -5.309], [6.372, 8.954, -5.309], [6.372, 2.953, -5.309], [2.124, 8.954, -5.309], [2.124, 2.953, -5.309], [0.0, 0.047, -3.186], [6.372, 7.501, -3.186], [0.0, 6.048, -3.186], [6.372, 1.5, -3.186], [4.248, 0.047, -3.186], [2.124, 7.501, -3.186], [4.248, 6.048, -3.186], [2.124, 1.5, -3.186], [0.0, 10.502, -1.062], [0.0, 4.501, -1.062], [4.248, 10.502, -1.062], [4.248, 4.501, -1.062], [6.372, 8.954, -1.062], [6.372, 2.953, -1.062], [2.124, 8.954, -1.062], [2.124, 2.953, -1.062], [0.0, 0.047, 1.062], [6.372, 7.501, 1.062], [0.0, 6.048, 1.062], [6.372, 1.5, 1.062], [4.248, 0.047, 1.062], [2.124, 7.501, 1.062], [4.248, 6.048, 1.062], [2.124, 1.5, 1.062], [0.0, 10.502, 3.186], [0.0, 4.501, 3.186], [4.248, 10.502, 3.186], [4.248, 4.501, 3.186], [6.372, 8.954, 3.186], [6.372, 2.953, 3.186], [2.124, 8.954, 3.186], [2.124, 2.953, 3.186], [0.0, 0.047, 5.309], [6.372, 7.501, 5.309], [0.0, 6.048, 5.309], [6.372, 1.5, 5.309], [4.248, 0.047, 5.309], [2.124, 7.501, 5.309], [4.248, 6.048, 5.309], [2.124, 1.5, 5.309], [8.465, 10.363, 7.337], [2.225, 9.032, 7.377], [2.17, 3.03, 7.362], [6.362, 2.928, 7.448], [4.279, 4.563, 7.456], [8.475, 4.503, 7.472], [6.26, 8.887, 7.511], [4.307, 10.652, 7.677], [2.396, 1.291, 9.217], [5.746, 1.018, 9.353], [8.565, 0.07, 9.297], [2.04, 7.632, 9.536], [8.432, 6.109, 9.571], [4.047, 6.042, 9.625], [6.205, 7.501, 9.775], [3.545, 11.318, 10.375], [7.751, 2.671, 11.168], [3.035, 4.318, 11.578], [5.765, 9.53, 11.575], [1.687, 1.918, 11.615], [1.076, 11.067, 11.686], [7.302, 7.415, 11.915], [7.046, 0.352, 12.017], [1.759, 8.242, 12.039], [0.212, 4.957, 12.193], [5.594, 3.701, 12.315], [4.237, 0.676, 12.563], [2.774, 10.467, 13.522], [4.067, 8.389, 13.546], [5.532, 6.366, 13.612], [8.055, 2.5, 13.634], [8.222, 9.897, 13.779], [1.096, 0.381, 13.816], [2.748, 5.86, 13.851], [8.557, 7.036, 13.944], [5.395, 10.832, 13.949], [2.77, 2.961, 14.005], [5.561, 1.898, 14.219], [6.162, 8.397, 14.763], [3.311, 0.48, 14.782], [0.53, 4.422, 14.774], [7.442, 0.401, 14.815], [4.93, 4.306, 14.849], [1.985, 8.483, 14.854], [6.944, 5.927, 16.078], [1.14, 1.939, 16.052], [1.204, 10.92, 16.051], [8.308, 8.409, 16.082], [1.246, 6.428, 16.087], [6.838, 10.397, 16.082], [2.686, 4.415, 16.093], [3.99, 9.926, 16.134], [6.922, 2.932, 16.095], [4.043, 2.426, 16.141], [5.411, 0.356, 16.16], [4.031, 6.996, 16.175], [7.563, 0.398, 17.239], [1.897, 8.418, 17.26], [4.789, 4.435, 17.23], [3.25, 0.414, 17.218], [6.146, 8.393, 17.222], [0.505, 4.398, 17.221], [5.483, 10.918, 18.456], [8.331, 6.937, 18.432], [2.638, 2.923, 18.444], [2.59, 10.43, 18.456], [5.472, 6.436, 18.428], [8.262, 2.416, 18.447], [1.198, 0.409, 18.445], [4.051, 8.408, 18.456], [6.896, 4.406, 18.428], [8.289, 9.931, 18.461], [2.646, 5.919, 18.457], [5.466, 1.914, 18.461], [3.328, 0.418, 19.606], [6.17, 8.432, 19.61], [0.503, 4.408, 19.604], [7.593, 0.41, 19.684], [1.928, 8.417, 19.685], [4.755, 4.414, 19.633], [1.239, 10.956, 20.826], [4.067, 6.958, 20.799], [6.913, 2.899, 20.815], [6.852, 10.431, 20.855], [1.19, 6.432, 20.807], [4.042, 2.417, 20.809], [5.47, 0.397, 20.818], [8.304, 8.42, 20.822], [2.624, 4.387, 20.782], [4.022, 9.924, 20.784], [6.894, 5.935, 20.768], [1.238, 1.913, 20.817], [7.571, 0.431, 22.088], [1.895, 8.416, 22.095], [4.707, 4.379, 21.998], [3.34, 0.408, 22.02], [6.159, 8.407, 22.02], [0.499, 4.396, 22.021]]}}, {"contact_face": "(110)", "contact_strains_percent": [1.6, 1.5], "area_angstrom2": 102.0, "formula": "As24Cu79In48P29Zr15", "electron_barrier_eV": -0.05, "hole_barrier_eV": 0.8, "interface_energy_J_per_m2": 0.51, "rough_electron_barriers_at_the_semiconductors_upper_and_lower_faces_from_the_field_in_its_middle_eV": [0.02, -0.13], "k_mesh": [4, 2, 1], "largest_force_eV_per_angstrom": 0.069, "relaxation_settled": true, "thickest_mixed_layer_angstrom": 2.5, "contact_atoms": 94, "contact_atoms_over_3.6_angstrom_from_the_semiconductors": 51, "structure_from_the_learned_potential": {"lattice_angstrom": [[8.496, 0.0, 0.0], [0.0, 12.002, 0.0], [-0.904, -2.734, 38.695]], "species": ["Cu", "Cu", "Cu", "Cu", "Cu", "Cu", "Cu", "Cu", "Cu", "P", "Zr", "Cu", "Zr", "Cu", "Cu", "Cu", "Cu", "Zr", "P", "P", "Cu", "Cu", "Cu", "Cu", "P", "Cu", "P", "Cu", "As", "As", "As", "In", "As", "In", "In", "In", "In", "P", "In", "In", "P", "In", "P", "P", "As", "As", "As", "As", "In", "In", "In", "In", "In", "P", "In", "P", "In", "P", "In", "P", "As", "As", "As", "As", "In", "In", "In", "In", "In", "P", "In", "P", "In", "P", "In", "P", "As", "As", "As", "As", "In", "In", "In", "In", "In", "P", "In", "P", "In", "P", "In", "P", "In", "As", "In", "In", "As", "As", "In", "As", "P", "In", "P", "In", "In", "In", "P", "P", "As", "In", "In", "In", "In", "As", "As", "As", "In", "Cu", "In", "P", "P", "In", "In", "P", "Cu", "Cu", "Cu", "Cu", "P", "Cu", "Cu", "Zr", "Cu", "Cu", "Cu", "Zr", "Cu", "Cu", "Zr", "Cu", "Cu", "Cu", "Cu", "Cu", "Cu", "Cu", "Cu", "Cu", "Cu", "Cu", "Cu", "Cu", "Cu", "Cu", "Cu", "Cu", "Zr", "Zr", "Zr", "Cu", "Cu", "Cu", "Cu", "Cu", "Cu", "Cu", "Cu", "Cu", "Cu", "Cu", "Cu", "Cu", "Cu", "Cu", "Zr", "Zr", "Zr", "Cu", "Cu", "Cu", "Cu", "Cu", "Cu", "Cu", "Cu", "Cu", "Cu", "Cu", "Cu", "Cu", "Cu", "Cu", "Zr", "Zr", "Zr"], "cartesian_positions_angstrom": [[6.269, 2.199, -14.23], [3.611, 6.154, -14.188], [0.72, 10.151, -14.164], [4.914, 10.266, -14.202], [7.725, 6.227, -14.072], [2.072, 2.223, -14.053], [2.733, 11.616, -13.431], [5.484, 7.758, -13.382], [-0.062, 3.773, -13.254], [7.081, 10.403, -13.335], [2.823, 8.702, -13.257], [1.451, 6.227, -13.159], [-0.018, 0.643, -12.89], [2.884, 4.204, -12.935], [5.624, 0.156, -12.868], [4.227, 2.13, -12.85], [8.212, 8.256, -12.715], [5.718, 4.736, -12.747], [6.546, 2.189, -11.951], [2.252, 1.454, -11.816], [5.228, 9.805, -11.826], [1.169, 10.323, -11.737], [3.847, 6.502, -11.694], [8.111, 5.853, -11.567], [6.222, 7.112, -11.399], [3.63, 11.691, -11.277], [1.618, 7.651, -11.27], [1.895, 5.305, -10.852], [4.142, 4.657, -9.908], [8.437, 10.697, -9.707], [8.453, 4.504, -9.59], [2.11, 2.838, -9.594], [4.32, 10.341, -9.533], [6.286, 2.993, -9.514], [6.555, 8.857, -9.442], [2.014, 9.112, -9.183], [4.264, 5.991, -7.525], [6.354, 1.517, -7.452], [4.283, 0.019, -7.458], [8.508, 0.065, -7.455], [2.163, 1.48, -7.45], [0.02, 6.003, -7.428], [6.397, 7.427, -7.37], [2.134, 7.425, -7.328], [0.0, 10.502, -5.309], [0.0, 4.501, -5.309], [4.248, 10.502, -5.309], [4.248, 4.501, -5.309], [6.372, 8.954, -5.309], [6.372, 2.953, -5.309], [2.124, 8.954, -5.309], [2.124, 2.953, -5.309], [0.0, 0.047, -3.186], [6.372, 7.501, -3.186], [0.0, 6.048, -3.186], [6.372, 1.5, -3.186], [4.248, 0.047, -3.186], [2.124, 7.501, -3.186], [4.248, 6.048, -3.186], [2.124, 1.5, -3.186], [0.0, 10.502, -1.062], [0.0, 4.501, -1.062], [4.248, 10.502, -1.062], [4.248, 4.501, -1.062], [6.372, 8.954, -1.062], [6.372, 2.953, -1.062], [2.124, 8.954, -1.062], [2.124, 2.953, -1.062], [0.0, 0.047, 1.062], [6.372, 7.501, 1.062], [0.0, 6.048, 1.062], [6.372, 1.5, 1.062], [4.248, 0.047, 1.062], [2.124, 7.501, 1.062], [4.248, 6.048, 1.062], [2.124, 1.5, 1.062], [0.0, 10.502, 3.186], [0.0, 4.501, 3.186], [4.248, 10.502, 3.186], [4.248, 4.501, 3.186], [6.372, 8.954, 3.186], [6.372, 2.953, 3.186], [2.124, 8.954, 3.186], [2.124, 2.953, 3.186], [0.0, 0.047, 5.309], [6.372, 7.501, 5.309], [0.0, 6.048, 5.309], [6.372, 1.5, 5.309], [4.248, 0.047, 5.309], [2.124, 7.501, 5.309], [4.248, 6.048, 5.309], [2.124, 1.5, 5.309], [2.12, 3.03, 7.365], [4.264, 10.411, 7.389], [6.342, 2.96, 7.417], [2.106, 8.935, 7.427], [8.458, 4.533, 7.448], [8.492, 10.488, 7.458], [6.402, 8.905, 7.463], [4.257, 4.564, 7.48], [2.154, 1.468, 9.36], [4.181, 11.953, 9.471], [6.301, 1.412, 9.477], [0.016, 0.1, 9.531], [0.007, 6.055, 9.599], [4.266, 6.115, 9.622], [2.11, 7.522, 9.608], [6.399, 7.575, 9.731], [0.138, 4.1, 11.405], [6.297, 2.838, 11.577], [2.338, 2.581, 11.644], [2.062, 9.009, 11.692], [6.339, 9.292, 11.714], [4.234, 4.549, 11.73], [4.093, 10.681, 11.778], [0.056, 10.724, 11.794], [3.33, 0.658, 13.53], [3.094, 5.475, 13.617], [0.217, 5.055, 13.756], [6.074, 1.506, 13.827], [1.873, 7.462, 13.846], [5.733, 5.677, 13.972], [0.151, 11.909, 14.222], [6.193, 8.915, 14.292], [3.984, 7.624, 14.783], [5.739, 11.412, 14.796], [8.296, 7.682, 14.859], [6.859, 3.297, 14.959], [2.956, 3.765, 15.185], [1.861, 1.459, 15.87], [3.318, 11.499, 16.008], [4.691, 1.944, 16.06], [7.543, 5.432, 16.084], [0.552, 3.499, 16.072], [6.093, 7.398, 16.135], [1.918, 6.051, 16.137], [4.7, 9.508, 16.119], [1.948, 8.964, 16.324], [7.508, 9.905, 16.335], [7.575, 1.08, 16.355], [4.73, 4.945, 16.406], [1.187, 11.474, 17.137], [3.999, 7.47, 17.285], [5.462, 11.512, 17.284], [6.896, 3.476, 17.34], [8.273, 7.445, 17.322], [2.594, 3.433, 17.39], [0.501, 4.959, 18.527], [6.105, 8.946, 18.565], [3.338, 1.011, 18.534], [3.336, 5.467, 18.556], [0.536, 9.483, 18.53], [6.15, 1.474, 18.516], [4.745, 3.476, 18.556], [1.896, 7.484, 18.536], [7.594, 11.525, 18.536], [6.175, 5.979, 18.543], [3.345, 10.024, 18.466], [0.52, 1.985, 18.528], [2.624, 3.47, 19.73], [8.284, 7.498, 19.702], [5.462, 11.487, 19.683], [6.883, 3.464, 19.757], [4.045, 7.505, 19.702], [1.232, 11.507, 19.693], [4.727, 4.955, 20.896], [1.899, 8.991, 20.86], [7.572, 0.978, 20.921], [7.59, 5.464, 20.894], [4.755, 9.486, 20.882], [1.919, 1.46, 20.926], [0.49, 3.478, 20.921], [6.152, 7.499, 20.901], [3.324, 11.505, 20.888], [1.899, 5.972, 20.873], [7.582, 10.0, 20.874], [4.749, 1.969, 20.926], [6.897, 3.489, 22.141], [4.051, 7.515, 22.065], [1.22, 11.506, 22.138], [2.625, 3.46, 22.119], [8.266, 7.478, 22.107], [5.474, 11.49, 22.101], [0.458, 4.951, 23.238], [6.193, 9.035, 23.222], [3.373, 0.999, 23.392], [3.362, 5.475, 23.183], [0.456, 9.479, 23.259], [6.145, 1.477, 23.33], [4.756, 3.47, 23.294], [1.903, 7.514, 23.165], [7.56, 11.47, 23.351], [6.178, 5.995, 23.246], [3.311, 10.017, 23.199], [0.505, 1.981, 23.309]]}, "structure_relaxed_in_r2scan": {"lattice_angstrom": [[8.496, 0.0, 0.0], [0.0, 12.002, 0.0], [-0.884, -2.731, 38.708]], "species": ["Cu", "Cu", "Cu", "Cu", "Cu", "Cu", "Cu", "Cu", "Cu", "P", "Zr", "Cu", "Zr", "Cu", "Cu", "Cu", "Cu", "Zr", "P", "P", "Cu", "Cu", "Cu", "Cu", "P", "Cu", "P", "Cu", "As", "As", "As", "In", "As", "In", "In", "In", "In", "P", "In", "In", "P", "In", "P", "P", "As", "As", "As", "As", "In", "In", "In", "In", "In", "P", "In", "P", "In", "P", "In", "P", "As", "As", "As", "As", "In", "In", "In", "In", "In", "P", "In", "P", "In", "P", "In", "P", "As", "As", "As", "As", "In", "In", "In", "In", "In", "P", "In", "P", "In", "P", "In", "P", "In", "As", "In", "In", "As", "As", "In", "As", "P", "In", "P", "In", "In", "In", "P", "P", "As", "In", "In", "In", "In", "As", "As", "As", "In", "Cu", "In", "P", "P", "In", "In", "P", "Cu", "Cu", "Cu", "Cu", "P", "Cu", "Cu", "Zr", "Cu", "Cu", "Cu", "Zr", "Cu", "Cu", "Zr", "Cu", "Cu", "Cu", "Cu", "Cu", "Cu", "Cu", "Cu", "Cu", "Cu", "Cu", "Cu", "Cu", "Cu", "Cu", "Cu", "Cu", "Zr", "Zr", "Zr", "Cu", "Cu", "Cu", "Cu", "Cu", "Cu", "Cu", "Cu", "Cu", "Cu", "Cu", "Cu", "Cu", "Cu", "Cu", "Zr", "Zr", "Zr", "Cu", "Cu", "Cu", "Cu", "Cu", "Cu", "Cu", "Cu", "Cu", "Cu", "Cu", "Cu", "Cu", "Cu", "Cu", "Zr", "Zr", "Zr"], "cartesian_positions_angstrom": [[6.215, 2.181, -14.297], [3.551, 6.154, -14.235], [0.684, 10.148, -14.178], [4.907, 10.272, -14.241], [7.724, 6.209, -14.126], [2.066, 2.234, -14.095], [2.733, 11.605, -13.403], [5.46, 7.751, -13.37], [-0.117, 3.719, -13.275], [7.072, 10.406, -13.343], [2.814, 8.698, -13.321], [1.404, 6.199, -13.167], [0.025, 0.674, -12.925], [2.848, 4.203, -12.958], [5.655, 0.196, -12.953], [4.227, 2.147, -12.861], [8.224, 8.194, -12.752], [5.671, 4.753, -12.987], [6.614, 2.306, -12.035], [2.265, 1.515, -11.832], [5.187, 9.921, -11.862], [1.164, 10.307, -11.753], [3.879, 6.467, -11.71], [8.048, 5.67, -11.606], [6.284, 7.067, -11.443], [3.723, 11.873, -11.274], [1.669, 7.681, -11.302], [1.878, 5.362, -10.858], [4.098, 4.672, -9.859], [8.4, 10.71, -9.739], [8.513, 4.471, -9.547], [2.126, 2.822, -9.549], [4.298, 10.38, -9.574], [6.276, 3.057, -9.582], [6.523, 8.846, -9.503], [1.989, 9.139, -9.202], [4.245, 5.996, -7.522], [6.363, 1.554, -7.478], [4.322, 0.014, -7.469], [8.488, 0.062, -7.475], [2.172, 1.439, -7.411], [0.008, 6.017, -7.433], [6.38, 7.446, -7.385], [2.122, 7.449, -7.333], [0.0, 10.502, -5.309], [0.0, 4.501, -5.309], [4.248, 10.502, -5.309], [4.248, 4.501, -5.309], [6.372, 8.954, -5.309], [6.372, 2.953, -5.309], [2.124, 8.954, -5.309], [2.124, 2.953, -5.309], [0.0, 0.047, -3.186], [6.372, 7.501, -3.186], [0.0, 6.048, -3.186], [6.372, 1.5, -3.186], [4.248, 0.047, -3.186], [2.124, 7.501, -3.186], [4.248, 6.048, -3.186], [2.124, 1.5, -3.186], [0.0, 10.502, -1.062], [0.0, 4.501, -1.062], [4.248, 10.502, -1.062], [4.248, 4.501, -1.062], [6.372, 8.954, -1.062], [6.372, 2.953, -1.062], [2.124, 8.954, -1.062], [2.124, 2.953, -1.062], [0.0, 0.047, 1.062], [6.372, 7.501, 1.062], [0.0, 6.048, 1.062], [6.372, 1.5, 1.062], [4.248, 0.047, 1.062], [2.124, 7.501, 1.062], [4.248, 6.048, 1.062], [2.124, 1.5, 1.062], [0.0, 10.502, 3.186], [0.0, 4.501, 3.186], [4.248, 10.502, 3.186], [4.248, 4.501, 3.186], [6.372, 8.954, 3.186], [6.372, 2.953, 3.186], [2.124, 8.954, 3.186], [2.124, 2.953, 3.186], [0.0, 0.047, 5.309], [6.372, 7.501, 5.309], [0.0, 6.048, 5.309], [6.372, 1.5, 5.309], [4.248, 0.047, 5.309], [2.124, 7.501, 5.309], [4.248, 6.048, 5.309], [2.124, 1.5, 5.309], [2.133, 3.039, 7.372], [4.277, 10.411, 7.374], [6.36, 2.949, 7.442], [2.109, 8.943, 7.437], [8.467, 4.535, 7.449], [8.5, 10.51, 7.466], [6.423, 8.908, 7.474], [4.278, 4.566, 7.482], [2.177, 1.472, 9.35], [4.202, 11.942, 9.474], [6.324, 1.413, 9.508], [0.049, 0.091, 9.591], [0.016, 6.041, 9.624], [4.313, 6.132, 9.631], [2.132, 7.498, 9.582], [6.436, 7.602, 9.734], [0.153, 4.092, 11.437], [6.301, 2.83, 11.642], [2.405, 2.623, 11.624], [2.077, 8.998, 11.653], [6.386, 9.331, 11.739], [4.267, 4.595, 11.754], [4.115, 10.672, 11.768], [0.118, 10.739, 11.886], [3.367, 0.714, 13.484], [3.093, 5.464, 13.708], [0.242, 5.12, 13.766], [6.028, 1.488, 13.885], [1.874, 7.506, 13.861], [5.759, 5.73, 13.976], [0.773, 11.428, 14.508], [6.142, 8.847, 14.296], [3.97, 7.618, 14.783], [5.712, 11.423, 14.804], [8.288, 7.678, 14.846], [6.843, 3.314, 14.923], [2.897, 3.695, 15.172], [1.898, 1.497, 15.976], [3.272, 11.492, 15.958], [4.726, 1.942, 16.143], [7.54, 5.428, 16.096], [0.539, 3.498, 16.024], [6.084, 7.403, 16.187], [1.901, 6.065, 16.204], [4.658, 9.524, 16.086], [1.899, 8.985, 16.187], [7.44, 9.893, 16.355], [7.589, 1.044, 16.23], [4.694, 4.958, 16.362], [1.171, 11.487, 17.189], [3.984, 7.501, 17.27], [5.396, 11.511, 17.278], [6.88, 3.476, 17.313], [8.256, 7.434, 17.321], [2.565, 3.491, 17.391], [0.441, 4.953, 18.502], [6.094, 8.928, 18.578], [3.28, 0.991, 18.48], [3.344, 5.498, 18.557], [0.505, 9.482, 18.517], [6.147, 1.473, 18.501], [4.728, 3.487, 18.546], [1.88, 7.516, 18.531], [7.563, 11.529, 18.518], [6.151, 5.978, 18.568], [3.302, 9.99, 18.462], [0.477, 1.973, 18.509], [2.608, 3.479, 19.711], [8.278, 7.496, 19.698], [5.436, 11.495, 19.658], [6.87, 3.469, 19.73], [4.03, 7.526, 19.688], [1.207, 11.501, 19.682], [4.704, 4.935, 20.894], [1.866, 8.996, 20.868], [7.538, 0.963, 20.91], [7.586, 5.467, 20.898], [4.747, 9.498, 20.858], [1.9, 1.464, 20.888], [0.473, 3.481, 20.904], [6.143, 7.508, 20.897], [3.306, 11.508, 20.861], [1.893, 5.972, 20.853], [7.557, 9.99, 20.862], [4.716, 1.964, 20.893], [6.872, 3.483, 22.109], [4.038, 7.526, 22.048], [1.195, 11.507, 22.108], [2.611, 3.466, 22.101], [8.249, 7.498, 22.11], [5.478, 11.494, 22.071], [0.443, 4.964, 23.246], [6.166, 9.019, 23.245], [3.335, 0.967, 23.343], [3.373, 5.479, 23.166], [0.471, 9.486, 23.275], [6.137, 1.476, 23.277], [4.743, 3.476, 23.27], [1.891, 7.511, 23.153], [7.555, 11.478, 23.332], [6.147, 5.974, 23.211], [3.282, 10.012, 23.148], [0.47, 1.974, 23.257]]}}], "notes_on_the_results": {"notes": ["in cells 1 and 3 the two interfaces together are rich in the semiconductor's anions, as the search could choose among a face's endings and add atoms; a real contact with fewer to draw on could have another barrier", "at electron barriers under 0.10 eV the Fermi level is inside r²SCAN's own conduction band, whose electrons may hold the barrier up", "in all of its cells the two crystals have mixed, so the interface isn't abrupt: the barrier there is that of the mixed layer found, and not of the contact's own crystal and face, and the interface energy includes the heat of that reaction, as far as this thin cell and short search let it go", "the search could add or remove atoms at the chemical potentials given, as if from a reservoir, and the interface energy includes what that gained; had the two crystals been their only source, with pure elements left over or the alloy's proportions shifted, the same cells would give 0.68 J/m², or less if those elements reacted in turn"]}, "run_times": ["structure search with the learned potential PET-MAD, 3 runs (190 to 198 atoms): 1,230 to 1,521 s each on 16 vCPUs (AMD EPYC).", "r²SCAN relaxation in our DFT code, 3 runs (190 to 198 atoms): 201 to 555 s each on 60 vCPUs (AMD EPYC, Intel Xeon).", "r²SCAN single point in our DFT code (190 atoms): 1,014 s on 60 vCPUs (Intel Xeon).", "r²SCAN single point in our DFT code, 2 runs (195 to 198 atoms): 172 to 206 s each on 60 vCPUs (AMD EPYC, Intel Xeon)."]}